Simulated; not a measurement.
{"property": "capture of carriers at a defect's level", "host": "crystalline InGaZnO₄, with Ga and Zn ordered in rows", "formula": "InGaZnO4", "space_group": "P2/m", "defect": "vanadium (V, which isn't a vacancy) on a site of Ga", "symbol": "V_Ga", "level": "(+2/+1)", "series": ["Capture at the levels of V_Ga in crystalline InGaZnO₄, with Ga and Zn ordered in rows", "Capture at the (+2/+1) level of V_Ga in crystalline InGaZnO₄, with Ga and Zn ordered in rows, alone and with a neighbouring defect", "Capture at the (+2/+1) level of defects on a site of Ga in crystalline InGaZnO₄, with Ga and Zn ordered in rows", "Capture at the (+2/+1) level of V on a cation's site, in several hosts"], "method": "Every value is calculated by DFT, and not measured, in our plane-wave PAW DFT code. Each is under its method's name: the screened hybrid HSE06; DD-r²SCAN, which is r²SCAN with a share of 1/ε∞ = 0.247 of unscreened exact exchange; the middle-range hybrid HISS; or plain r²SCAN, whose gap is too narrow. The cell has 168 sites, on r²SCAN's lattice, with one mean-value k-point and smooth cutoffs centred on 510 eV (HSE06 and HISS) and 540 eV (DD-r²SCAN and r²SCAN). Each charge's start came from a search of many sites, shapes and spins in r²SCAN and HSE06. HSE06 relaxed those starts. To find two states that a downhill path joins, one charge's structure is then given the other charge and relaxed. Each method relaxed both states at those spins, and followed each along the line through the minima, with closed shells kept unpolarised. Lower electronic states were searched for at both minima's structures, and not at the other points. The points take a looser SCF tolerance than the default, which moved a test's energy by under 0.2 meV. Where the carrier leaves its orbital on the defect, the difference of the two curves is extended as a straight line. Levels have Kumagai and Oba's correction (Phys. Rev. B 89, 195205), and count from that method's own band edges. The ions beyond the cell are added, as a second vibration that a point charge displaces, to the relaxation energies, Huang–Rhys factors, light, barriers and cross-sections. Cross-sections follow Alkauskas, Yan and Van de Walle (Phys. Rev. B 90, 075202), on each method's anharmonic curves. All take HSE06's electron–phonon coupling with the bands within 26 meV of the edge, uncorrected for the cell's charge, and a point charge's Sommerfeld factor at HSE06's harmonic mean mass. That analysis is by our own code. There is no spin–orbit coupling, dispersion term, vibrational entropy or narrowing of the gap by vibrations.", "lab_check": {"result": "This kind missed most of the marks that were set before it was compared with measurements. Only its levels passed. The figures are HSE06's, mostly for Si, Ge and GaN, and no gate oxide or silicon nitride was checked.", "levels": "Passed in HSE06 and DD-r²SCAN, and missed in the other two. 55 of 57 were found, and missed by 0.13 eV on average (10% of the gap), and by up to 0.67. DD-r²SCAN's missed by 0.13, HISS's by 0.18 and r²SCAN's by 0.28. Differences within a host missed by 0.14 eV, which is 90% of their mean size, though those over 0.2 eV had the right sign in 93% of pairs. The only three in oxides (Ga₂O₃ and ZnO) were all about 0.4 eV too shallow (34 to 71% of their depth). HSE06's gaps of GaN and AlN are 8% too narrow, and the other hybrids' 5 to 16% too wide. Oxides' gaps may be further off.", "relaxation_energies": "Missed. 20 were too large by 0.17 eV on average (53% of the measured mean), as an offset and not a factor, and the other hybrids' were larger still. In GaN about 0.07 eV of that comes from how the measured ones are defined. Changes within a host were good to 28%, and those over 0.1 eV had the right sign in 96% of pairs. Ten phonon energies were 37% too low, largely as they leave out the ions beyond the cell.", "light": "Missed. All 16 energies were too low, by 0.45 eV on average (17%; DD-r²SCAN's missed by 12% and HISS's by 11%) and by up to 1.3 in ZnO, though changes over 0.2 eV within a host all had the right sign. Ten widths in GaN were within 11% on average, but their order was unreliable.", "cross_sections": "Missed badly. 30 of 44 got a value. The 16 that release under three times their relaxation energy were off by a median factor of 10, and by up to 10⁵. The other 14 were off by a median factor of about 6,000, and by up to 10¹⁰ or more, nearly all too low, as were all 7 at attractive centres.", "barriers": "Missed. The cross-sections' own had a value for only 11, which missed by 0.02 eV on average, or as much as their size. Of the 16 classical barriers on the curves, 8 were under 0.1 eV, and the rest were 0.12 to 2.3 eV. So a high barrier or a small cross-section here doesn't show that the real capture is slow."}, "known_error": "A random sample, of 69 levels of 25 defects, was repeated in HSE06 in a cell about twice as large, at one k-point. In gaps over 2 eV the levels moved by 0.3% of the gap on average, the relaxation energies by 1.5% of their mean and the barriers by 5% of theirs. In narrower gaps those were 1.3%, 7% and 27%, the last mostly in a few cases. Cross-sections typically moved under twofold, but at worst by over 10⁵ (in Ge). By the later, fuller set of those repeats, about one in nine distances between the minima, and one in seven Huang–Rhys factors, moved by 10% or more. Searching 26 crossings in all coordinates changed their barriers by about 20% of their mean, and lowered 5 by over 0.1 eV. In a small cell, VASP's HSE06 repeated 172 sums of the two relaxation energies to 0.3% of their mean in the wider gaps, and to 0.5% in the narrower. In one more it ended in another electronic state, and was 55% higher. A barrier that rests on an extended curve is rough. Searching 47 defects again, with three times the random moves, found a state that was over 0.1 eV lower at 5 of their 154 stable charges (3%), all in oxides.", "definitions": "Q is the mass-weighted distance along the straight line from the higher charge's minimum (x = 0) to the lower's (x = 1). A charge's relaxation energy is its energy at the other's structure above its own minimum. Its phonon energy is from the cell's curvature along Q about that minimum, and its Huang–Rhys factor counts the phonons in its relaxation. A barrier on the curves is the least classical energy at which the two states meet, with the carrier at its band's edge. Tunnelling or a crossing off the line can make a real activation energy far lower, and a repulsive centre's field adds to it. Marcus's is (released − λ)²/4λ, for the mean relaxation energy λ, where the two are within twofold. A capture is inverted if it releases more than the final charge's relaxation energy. Light's energies are vertical ones, between the level and that band's edge. They're given where they lie in the gap and both charges keep the carrier on the defect, and don't show that it glows. A width is at half height, for a Gaussian. It takes one vibration along the line for all those in the cell, and so is narrower than they would give wherever soft and stiff ones both take part. A cross-section is for direct capture by many phonons alone, into one final structure, and is the coefficient over √(3kT/m), with the density-of-states mass. It leaves out capture through excited or hydrogen-like states, other vibrations, Auger capture and light, so a real one can be far larger. The carrier is taken to be in its band, though many oxides trap holes by themselves. A host's atom between the sites, with an empty site beside it, has sometimes just swung aside by about 1 Å, with its bonds whole. A small v is a vacancy.", "band_gap_eV": {"HSE06": 3.02, "DD-r²SCAN": 4.08, "HISS": 4.04, "r²SCAN": 1.79}, "level_above_valence_band_eV": {"HSE06": 1.54, "DD-r²SCAN": 1.83, "HISS": 1.56, "r²SCAN": 1.09}, "distance_between_the_minima_u½Å": {"HSE06": 2.52, "DD-r²SCAN": 2.54, "HISS": 2.55, "r²SCAN": 2.35}, "longest_move_of_an_atom_Å": {"HSE06": 0.14, "DD-r²SCAN": 0.14, "HISS": 0.14, "r²SCAN": 0.13}, "part_of_each_relaxation_energy_from_ions_beyond_the_cell_eV": 0.26, "states": [{"charge": 2, "net_spin_μB": 0, "structure_in_HSE06": "One V lies on a 5-fold site of Ga, with 5 O at 1.68 to 2.26 Å.", "relaxation_energy_eV": {"HSE06": 1.11, "DD-r²SCAN": 1.18, "HISS": 1.24, "r²SCAN": 0.94}, "phonon_energy_meV": {"HSE06": 36, "DD-r²SCAN": 37, "HISS": 38, "r²SCAN": 34}, "Huang_Rhys_factor": {"HSE06": 27.0, "DD-r²SCAN": 28.0, "HISS": 29.0, "r²SCAN": 23.0}}, {"charge": 1, "net_spin_μB": 1, "structure_in_HSE06": "One V lies on a 5-fold site of Ga, with 5 O at 1.70 to 2.12 Å.", "relaxation_is_a_rough_one_from_an_extended_curve_in": "r²SCAN", "relaxation_energy_eV": {"HSE06": 1.22, "DD-r²SCAN": 1.3, "HISS": 1.37, "r²SCAN": 1.01}, "phonon_energy_meV": {"HSE06": 34, "DD-r²SCAN": 35, "HISS": 36, "r²SCAN": 33}, "Huang_Rhys_factor": {"HSE06": 32.0, "DD-r²SCAN": 33.0, "HISS": 34.0, "r²SCAN": 26.0}}], "electron_capture": {"reaction": "V_Ga(+2) + e⁻ → V_Ga(+1)", "centre": "attractive", "energy_released_eV": {"HSE06": 1.48, "DD-r²SCAN": 2.25, "HISS": 2.48, "r²SCAN": 0.7}, "barrier_rests_on_an_extended_curve_in": "HISS and r²SCAN", "barrier_on_the_curves_eV": {"HSE06": 0.01, "r²SCAN": 0.02}, "Marcus's_barrier_eV": {"HSE06": 0.02, "DD-r²SCAN": 0.21, "HISS": 0.26, "r²SCAN": 0.02}, "emitted_light_eV": {"HSE06": 0.27, "DD-r²SCAN": 0.95, "HISS": 1.11}, "its_width_at_0_K_eV": {"DD-r²SCAN": 0.57, "HISS": 0.59}, "absorbed_light_that_frees_the_carrier_eV": {"HSE06": 2.6, "DD-r²SCAN": 3.43, "HISS": 3.72, "r²SCAN": 1.64}, "doubts_on_the_cross_section": "The coupling along the line is very weak, as it is where symmetry forbids it, so other vibrations, or a band just past the edge, may carry the capture. An attractive centre often captures much faster through its hydrogen-like states.", "direct_multiphonon_cross_section_at_300_K_cm²": {"HSE06": 2.1e-18, "DD-r²SCAN": 3.8e-20, "HISS": 9.9e-21, "r²SCAN": 1.1e-18}, "its_range_among_the_hybrids_in_decades": 2.3, "in_HSE06": {"coupling_eV_per_u½Å": 0.0002, "coupling_taken_at": "V_Ga(+1)", "Sommerfeld_factor_at_300_K": 14.0, "coefficient_at_300_K_cm³_per_s": 5e-11, "cross_section_cm²": {"150 K": 4.1e-18, "450 K": 1.4e-18}, "its_activation_energy_near_300_K_eV": -0.03}}, "hole_capture": {"reaction": "V_Ga(+1) + h⁺ → V_Ga(+2)", "centre": "repulsive", "energy_released_eV": {"HSE06": 1.54, "DD-r²SCAN": 1.83, "HISS": 1.56, "r²SCAN": 1.09}, "barrier_on_the_curves_eV": {"HSE06": 0.05, "HISS": 0.02, "r²SCAN": 0.01}, "Marcus's_barrier_eV": {"HSE06": 0.03, "DD-r²SCAN": 0.07, "HISS": 0.01, "r²SCAN": 0.0}, "emitted_light_eV": {"HSE06": 0.42, "DD-r²SCAN": 0.66, "HISS": 0.32, "r²SCAN": 0.15}, "its_width_at_0_K_eV": {"DD-r²SCAN": 0.5}, "absorbed_light_that_frees_the_carrier_eV": {"HSE06": 2.75, "DD-r²SCAN": 3.13, "HISS": 2.93}, "doubts_on_the_cross_section": "With the coupling at V_Ga(+1) instead, HSE06 gives 7.5e-20 cm².", "direct_multiphonon_cross_section_at_300_K_cm²": {"HSE06": 3.2e-21, "DD-r²SCAN": 6.5e-22, "HISS": 5.4e-21, "r²SCAN": 8.3e-21}, "its_range_among_the_hybrids_in_decades": 0.9, "in_HSE06": {"coupling_eV_per_u½Å": 0.0009, "coupling_taken_at": "V_Ga(+2)", "Sommerfeld_factor_at_300_K": 0.00055, "coefficient_at_300_K_cm³_per_s": 2.6e-14, "cross_section_cm²": {"150 K": 2.4e-22, "450 K": 1.1e-20}, "its_activation_energy_near_300_K_eV": 0.09}}, "agreement_between_methods": {"the_level_lies": {"in the gap's upper half": "HSE06 and r²SCAN", "in the gap's lower half": "DD-r²SCAN and HISS"}, "the_lower_barrier_on_the_curves_is": {"neither, within 0.05 eV or both too high": "HSE06 and r²SCAN", "the hole's": "DD-r²SCAN and HISS"}, "the_electron's_capture_is": {"inverted": "HSE06, DD-r²SCAN and HISS", "not inverted": "r²SCAN"}, "the_hole's_capture_is": {"inverted": "HSE06, DD-r²SCAN, HISS and r²SCAN"}, "range_of_λ_among_the_hybrids_as_percent_of_its_mean": 11}, "atoms_in_HSE06": {"orbital_that_takes_the_carrier": "By Löwdin's projections at x = 0.5 and one k-point, which can make like atoms differ, it has 74% on V1 (mostly d), 6% on O2 (mostly p), 6% on O3 (mostly p) and 5% on O4 (mostly p), and 0% on the half of the atoms that is furthest from the defect.", "bonds_and_near_distances_that_change_most_Å_from_+2_to_+1": ["O4–V1 1.755 → 1.921", "O5–V1 2.264 → 2.117", "O2–V1 1.747 → 1.858", "O3–V1 1.749 → 1.857", "In2–O4 2.396 → 2.292", "In1–O4 2.313 → 2.214"], "columns": "atom | place at x = 0, in Å from the defect's middle | move to x = 1, in Å | moments at x = 0 and 1, in μB | Bader charges likewise", "nearest_atoms": ["V1 | 0.00 0.00 0.00 | 0.05 0.03 -0.13 | 0.00 0.93 | 2.37 2.21", "O1 | 1.45 0.84 -0.19 | 0.08 0.04 0.00 | 0.00 -0.04 | -1.09 -1.16", "O2 | -1.47 0.91 -0.26 | -0.09 0.04 -0.04 | 0.00 0.03 | -1.17 -1.28", "O3 | 0.05 -1.73 -0.26 | -0.01 -0.09 -0.04 | 0.00 0.02 | -1.17 -1.28", "O4 | -0.05 -0.03 1.75 | 0.00 0.00 0.04 | 0.00 0.02 | -1.18 -1.29", "O5 | 0.06 0.03 -2.26 | 0.02 0.01 0.02 | 0.00 0.01 | -1.32 -1.32", "In1 | -0.01 -1.97 3.01 | 0.00 0.04 -0.08 | 0.00 0.00 | 1.99 1.99", "In2 | 1.72 0.99 3.01 | -0.05 -0.03 -0.07 | 0.00 0.00 | 1.98 1.98"]}, "curves_in_HSE06": {"columns": "x | Q in u½Å | the cell's energy in eV above its own minimum, of V_Ga(+2) | of V_Ga(+1). Brackets mark a point that the curve leaves out, as one charge's electrons are changing their state there or before it, and a dash one that wasn't obtained.", "points": ["-1.46 | -3.67 | 2.628 | –", "-1.11 | -2.79 | 1.424 | –", "-0.75 | -1.90 | 0.622 | (2.382)", "-0.39 | -0.98 | 0.157 | 1.897", "0.00 | 0.00 | 0.000 | 0.956", "0.25 | 0.63 | 0.059 | 0.528", "0.50 | 1.26 | 0.227 | 0.231", "0.75 | 1.89 | 0.495 | 0.057", "1.00 | 2.52 | 0.852 | 0.000", "1.39 | 3.50 | 1.574 | 0.134", "1.83 | 4.61 | 2.598 | 0.593", "2.28 | 5.75 | 3.868 | 1.397", "2.76 | 6.94 | (5.407) | 2.603"]}, "host_crystal": {"primitive_cell_Å": ["6.6346 0.0248 0.0275", "-1.6479 2.8543 0.0000", "1.6985 0.9806 8.6074"], "supercell_matrix": [[-2, -3, 1], [0, 3, -1], [-1, -3, -1]], "nearest_image_Å": 13.2, "means_over_directions_in_r²SCAN": {"optical_permittivity": 4.05, "static_permittivity": 11.9, "mean_longitudinal_optical_phonon_meV": 70}, "masses_of_one_band_and_valley_in_HSE06": {"electron": {"density_of_states": 0.25, "harmonic_mean": 0.25}, "hole": {"density_of_states": 2.1, "harmonic_mean": 1.7}}}, "run_times": ["HSE06 relaxation and search for lower electronic states in our DFT code, 3 runs (168 atoms): 26 to 47 s each on one H200.", "HSE06 in our DFT code: both charges' relaxations, the points of both curves, and the searches for lower electronic states (168 atoms): 254 s on one H200.", "HSE06 relaxation of the perfect supercell, and band edges in the primitive cell, in our DFT code (168 atoms): 20 s on one H200.", "HSE06 electron–phonon couplings with the band edges in our DFT code (168 atoms): 163 s on one H200.", "DD-r²SCAN in our DFT code: both charges' relaxations, the points of both curves, and the searches for lower electronic states (168 atoms): 323 s on one H200.", "DD-r²SCAN relaxation of the perfect supercell, and band edges in the primitive cell, in our DFT code (168 atoms): 27 s on one H200.", "HISS in our DFT code: both charges' relaxations, the points of both curves, and the searches for lower electronic states (168 atoms): 322 s on one H100.", "HISS relaxation of the perfect supercell, and band edges in the primitive cell, in our DFT code (168 atoms): 41 s on one H200.", "r²SCAN in our DFT code: both charges' relaxations, the points of both curves, and the searches for lower electronic states (168 atoms): 910 s on 32 vCPUs (AMD EPYC).", "r²SCAN relaxation of the perfect supercell, and band edges in the primitive cell, in our DFT code (168 atoms): 18 s on 32 vCPUs (AMD EPYC)."]}